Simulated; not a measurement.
{"formula": "TiRhSn", "space_group": "P6_3/mmc", "property": "Bader charges", "method": {"name": "r²SCAN, with Bader's analysis of the density", "program": "our DFT code", "known_error": "In our tests on over 100 crystals, our DFT code's and VASP's mean charges of an element differed by 0.01 e in the median, and by about 0.3 e at most, in perchlorates, where our DFT code's match a calculation with all the electrons."}, "notes": ["A Bader charge is not an oxidation state: in a salt it's usually smaller, and in an alloy it also counts how the atoms share the space.", "Our own script averages the atoms' charges, and gives any maximum of the density on a bond between two like atoms of a non-metal or metalloid to those atoms.", "Electrons between the atoms, as in an electride, count as an atom's unless the density has a maximum there.", "The values leave out spin–orbit coupling.", "The remaining notes are on the crystal's structure and ground state.", "r²SCAN puts grey tin, the reference for Sn, about 0.1 eV per atom too far below white tin, the metal (against the real difference in Mehl et al., arXiv:2010.07168). So a metal's formation energy can be about 0.1 eV too high for each Sn atom, as our fit to measured intermetallics also finds, with a wide scatter. That changes its energy above the hull only where elemental Sn is a competing phase."], "caution": "The crystal's structure or ground state is in some doubt; see the notes after the results.", "values": {"mean_charges_e": {"Ti": 1.23, "Rh": -1.22, "Sn": -0.01}, "mean_basin_volumes_Å3": {"Ti": 11.3, "Rh": 20.2, "Sn": 18.9}}, "structure": {"cell": {"a": 4.568, "c": 5.575}, "sites": [["Ti", "2a", 0, 0, 0], ["Rh", "2c", "1/3", "2/3", 0.25], ["Sn", "2d", "1/3", "2/3", 0.75]], "relaxed_in": "r²SCAN", "starting_structure": "a calculated one from the Alexandria database"}, "ground_state": {"method": "r²SCAN", "program": "our DFT code", "energy_above_hull_meV_per_atom": 74, "magnetic_order": "antiferromagnetic"}, "notes_on_the_results": {"notes": ["The remaining notes are on the crystal's structure and ground state.", "Another structure of this formula, one from Alexandria in space group Cm, lies 65 meV per atom below the crystal.", "Only some starts reach its moments, and DFT often gives such a metal moments that the real one lacks, so this one's may not be real.", "In its magnetic order, a distortion shifts atoms by up to 0.01 Å, which is averaged out in the structure that is given."]}, "run_times": {"this_property": ["Our DFT code, r²SCAN single point with Bader charges (12 atoms, 605 k-points, spin-polarised): 40 s on 16 vCPUs (Intel Xeon)."]}}